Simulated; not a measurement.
{"formula": "La2Ni3RhSi4", "space_group": "P-4m2", "property": "Bader charges", "method": {"name": "r²SCAN, with Bader's analysis of the density", "program": "our DFT code", "known_error": "In our tests on over 100 crystals, our DFT code's and VASP's mean charges of an element differed by 0.01 e in the median, and by about 0.3 e at most, in perchlorates, where our DFT code's match a calculation with all the electrons."}, "notes": ["Sites are numbered by element in the order of the structure's list, and are given only where an element's atoms differ by 0.05 e or more.", "A Bader charge is not an oxidation state: in a salt it's usually smaller, and in an alloy it also counts how the atoms share the space.", "Our own script averages the atoms' charges, and gives any maximum of the density on a bond between two like atoms of a non-metal or metalloid to those atoms.", "Electrons between the atoms, as in an electride, count as an atom's unless the density has a maximum there."], "caution": "The crystal's structure or ground state is in some doubt; see the notes after the results.", "structure": {"cell": {"a": 4.072, "c": 9.882}, "sites": [["La", "2g", 0, 0.5, 0.2587], ["Ni", "1a", 0, 0, 0], ["Ni", "2g", 0, 0.5, 0.6199], ["Rh", "1b", 0.5, 0.5, 0], ["Si", "1c", 0.5, 0.5, 0.5], ["Si", "1d", 0, 0, 0.5], ["Si", "2g", 0, 0.5, 0.8709]], "relaxed_in": "r²SCAN", "starting_structure": "a calculated one from the Alexandria database"}, "values": {"mean_charges_e": {"La": 1.52, "Ni": -0.62, "Rh": -1.08, "Si": -0.02}, "charges_of_unlike_sites_e": {"Ni1": -0.32, "Ni2": -0.77}, "mean_basin_volumes_Å3": {"La": 19.6, "Ni": 14.6, "Rh": 19.5, "Si": 15.3}}, "ground_state": {"method": "r²SCAN", "program": "our DFT code", "energy_above_hull_meV_per_atom": 17, "magnetic_order": "antiferromagnetic", "kind_of_order_is_decided_in_this_method": false}, "notes_on_the_results": {"notes": ["The remaining notes are on the crystal's structure and ground state.", "The magnetic order is undecided, since the lowest states are too close to rank with confidence. DFT often gives a metal weak moments that the real one lacks, so this one's may not be real."]}, "run_times": {"this_property": ["Our DFT code, r²SCAN single point with Bader charges (20 atoms, 288 k-points, spin-polarised): 85 s on 16 vCPUs (AMD EPYC)."]}}